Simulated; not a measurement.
{"formula": "BaMnSi3O9", "space_group": "P-6c2", "property": "band gap", "method": {"name": "HSE06, without phonons or spin–orbit coupling", "program": "dft", "known_error": "In our tests on 44 magnetic insulators of 3d metals, HSE06 missed the measured gap, mostly an edge of absorption, by 0.7 eV on average, and was usually too wide."}, "notes": ["Whether the gap is direct is judged in the zone of the magnetic cell, which is twice as large as the crystal's primitive cell and folds its bands.", "Excitations within a partly filled d shell can absorb light far below this gap.", "The remaining notes are on the crystal's structure and ground state.", "r²SCAN+U can choose the wrong magnetic order, or give one to a crystal that really has none."], "values": {"band_gap_eV": 4.12, "gap_type": "direct", "least_direct_gap_eV": 4.12, "sizes_of_the_largest_moments_within_atomic_spheres_μB": {"Mn": 2.6}}, "structure": {"cell": {"a": 6.584, "c": 9.639}, "sites": [["Ba", "2a", 0, 0, 0], ["Mn", "2c", "1/3", "2/3", 0], ["Si", "6k", 0.4529, 0.0383, 0.25], ["O", "6k", 0.4067, 0.263, 0.25], ["O", "12l", 0.1009, 0.4266, 0.1103]], "relaxed_in": "r²SCAN+U (U = 1.7 eV on Mn)", "starting_structure": "a guess, made by putting other elements into another crystal's structure, and relaxing or resizing it with learned potentials"}, "ground_state": {"method": "r²SCAN+U", "program": "dft", "energy_above_hull_meV_per_atom": 0, "band_gap_eV": 2.85, "magnetic_order": "antiferromagnetic"}, "run_times": {"this_property": ["HSE06 single point with band energies (56 atoms, 18 k-points, bands at 7 k-points, spin-polarised): 4.8 min on 32 vCPUs (AMD EPYC)."]}}